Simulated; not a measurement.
{"formula": "TaNi4B2", "space_group": "Cmmm", "property": "orbital make-up of the electronic states", "method": {"name": "r²SCAN, with Löwdin's projections of the states", "program": "our DFT code", "known_error": "In our tests on 61 crystals, our DFT code and VASP agreed within 0.05 eV on a centre and 1 point on a share nine times in ten, but another choice of orbitals often changes a share by 10 to 60% of itself, and typically moves a centre by 0.1 eV, or by 0.3 for an early metal's d and 0.7 for a metal's p."}, "notes": ["Our DFT code projects the states on free atoms' orbitals, made orthogonal by Löwdin's method, and our own script averages over energy, so counts and shares are approximate.", "A shell's centre is the mean energy of the middle 80% of its filled states, over all its element's atoms, and its marks are the means around their 10% and 90% points. Its count includes its share of the bonds, so a formally empty shell has one too.", "Energies are from the Fermi level, and states are counted down to −12 eV, or −17 for Ta 5d and B 2p. A shell may have gaps between its marks, so its centre is a mean and needn't be a level. Weight in a distant band can pull a mark far out, and the centre too.", "Densities of states are of both spins, and are converged to about 5%, except beside narrow peaks and in dips. Those at the Fermi level are averaged over about 0.1 eV, so beside a steep edge they take in its tail.", "The rest of the states lies in shells that aren't named, such as most elements' outer s, or in no orbital, as between the atoms. Most metals' empty p shells aren't projected on, so their neighbours' counts and shares take in part of that weight.", "These states are calculated without spin–orbit coupling, which would split Ta 5d."], "caution": "The crystal's structure or ground state is in some doubt; see the notes after the results.", "values": {"filled_shells": {"Ta 5d": {"electrons_per_atom": 3.9, "centre_eV": -3.73, "lower_mark_eV": -8.1, "upper_mark_eV": -0.5}, "Ni 3d": {"electrons_per_atom": 8.8, "centre_eV": -2.42, "lower_mark_eV": -4.5, "upper_mark_eV": -0.7}, "B 2p": {"electrons_per_atom": 2.8, "centre_eV": -4.82, "lower_mark_eV": -8.1, "upper_mark_eV": -1.5}}, "states_at_the_fermi_level_per_eV_per_atom": 0.71, "mean_states_per_eV_per_atom_in_ranges_from_the_fermi_level": {"−1.5 to 0 eV": 1.07, "−0.3 to 0 eV": 0.79, "0 to 0.3 eV": 0.59, "0 to 1.5 eV": 0.46}, "shares_at_the_fermi_level_percent": {"Ni 3d": 70, "Ta 5d": 16, "B 2p": 8, "the rest": 6}, "states_at_the_fermi_level_per_eV_per_atom_of_its_element": {"Ta 5d": 0.8, "Ni 3d": 0.87, "B 2p": 0.19}}, "structure": {"cell": {"a": 3.356, "b": 12.194, "c": 3.353}, "sites": [["Ta", "2a", 0, 0, 0], ["Ni", "4i", 0, 0.3267, 0], ["Ni", "4j", 0, 0.1735, 0.5], ["B", "4j", 0, 0.4285, 0.5]], "relaxed_in": "r²SCAN", "starting_structure": "a calculated one from the Alexandria database"}, "ground_state": {"method": "r²SCAN", "program": "our DFT code", "energy_above_hull_meV_per_atom": 69, "magnetic_order": "ferromagnetic", "kind_of_order_is_decided_in_this_method": false}, "notes_on_the_results": {"notes": ["Within 1.5 eV of the Fermi level the density of states, per eV and atom and averaged over about 0.1 eV, is highest (1.36) at −0.95 eV. Within 1.5 eV of the Fermi level it is lowest (0.39) at +1.20 eV.", "The remaining notes are on the crystal's structure and ground state.", "The magnetic order is undecided, since the lowest states are too close to rank with confidence. DFT often gives a metal weak moments that the real one lacks, so this one's may not be real."]}, "run_times": {"this_property": ["Our DFT code, r²SCAN single point with density of states, 3 runs (7 atoms, 20×20×20 k-mesh for the density of states, spin-polarised): from 2.0 min (11×11×11 k-mesh) to 2.4 min (4,624 k-points) on 16 vCPUs (AMD EPYC), summing to 6.5 min."]}}